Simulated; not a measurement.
{"formula": "K2MnHf2Se6", "space_group": "C2/m", "property": "relaxed structure and formation energy", "method": {"name": "r²SCAN+rVV10", "program": "dft"}, "notes": ["A learned potential took the relaxation's first steps, and DFT finished it. No distortion of lower symmetry was looked for, except any that an order of spins or orbitals brings, so the crystal may be unstable against one.", "The values with spin–orbit coupling rest on a further run, with no atom moved and the spins started along c. All the others leave it out.", "The hull is built from a list of measured and predicted phases of these elements, in the same method. Most of those were relaxed by a learned potential and then loosely by DFT, which in a few left the potential's cell as it was.", "In our tests the cohesive energies of 22 transition metals missed by 0.4 eV per atom on average, and a compound carries its elements' errors in proportion.", "A label such as Se1 counts that element's sites, in the structure's order.", "Our list of phases has no other structure of this formula, so none was compared.", "Its gap is called direct or indirect in the zone of the magnetic cell, which is twice as large as the crystal's primitive cell and folds its bands.", "Without a U, the gap in r²SCAN+rVV10 of a compound with moments on an open d shell can be several times too narrow.", "r²SCAN+rVV10 can choose the wrong magnetic order, or give one to a crystal that really has none."], "values": {"formation_energy_eV_per_atom": -1.468, "energy_above_hull_meV_per_atom": 0, "cohesive_energy_eV_per_atom": 4.64, "band_gap_eV": 1.37, "gap_is_direct": true, "least_direct_gap_eV": 1.37, "density_g_per_cm3": 5.36, "volume_Å3_per_atom": 27.15, "magnetic_order": "antiferromagnetic", "kind_of_order_is_decided_in_this_method": true, "net_moment_μB_per_formula_unit": 0.0, "formation_energy_with_spin_orbit_eV_per_atom": -1.466, "band_gap_with_spin_orbit_eV": 1.37, "dimensions_of_bonding": 3, "is_polar": false, "nearest_neighbours_Å": {"Hf–Se": 2.67, "Mn–Se": 2.72, "K–Se": 3.24}, "neighbours": {"K": "6 Se at 3.24 Å", "Mn": "6 Se (4 at 2.72 and 2 at 2.75 Å) [MnSe₆ octahedron]", "Hf": "6 Se (4 at 2.67 and 2 at 2.68 Å) [HfSe₆ octahedron]", "Se1": "2 Hf at 2.67 Å, 1 Mn at 2.75 Å and 2 K at 3.24 Å", "Se2": "2 Hf at 2.67 and 2.68 Å, 1 Mn at 2.72 Å and 2 K at 3.24 Å"}, "shortest_distances_of_other_pairs_Å": {"K–K": 3.8, "Hf–Hf": 3.86, "Mn–Hf": 3.86}, "lowest_mixture_of_other_formulas": [{"formula": "HfSe2", "space_group": "P-3m1", "share_of_atoms": 0.364, "formation_energy_eV_per_atom": -1.545, "structure_is_from": "the Materials Project"}, {"formula": "K2HfSe3", "space_group": "C2/m", "share_of_atoms": 0.364, "formation_energy_eV_per_atom": -1.57, "structure_is_from": "OQMD"}, {"formula": "K2Mn3Se4", "space_group": "Ibam", "share_of_atoms": 0.273, "formation_energy_eV_per_atom": -1.179, "structure_is_by_analogy": true}], "energy_above_that_mixture_meV_per_atom": -14}, "structure": {"cell": {"a": 6.69, "b": 11.592, "c": 8.006, "beta": 105.79}, "sites": [["K", "4g", 0, 0.1639, 0], ["Mn", "2c", 0, 0, 0.5], ["Hf", "4h", 0, 0.3329, 0.5], ["Se", "4i", 0.2785, 0, 0.3037], ["Se", "8j", 0.2342, 0.1689, 0.6958]], "relaxed_in": "r²SCAN+rVV10", "before_relaxation": {"source": "a calculated one from the Alexandria database", "space_group": "C2/m", "cell": {"a": 6.721, "b": 11.696, "c": 8.178, "beta": 105.72}, "sites": [["K", "4g", 0, 0.1642, 0], ["Mn", "2c", 0, 0, 0.5], ["Hf", "4h", 0, 0.3328, 0.5], ["Se", "4i", 0.2764, 0, 0.3084], ["Se", "8j", 0.2335, 0.1691, 0.6928]]}}, "notes_on_the_results": {"notes": ["Through its 6 Se, Mn shares edges with 6 Hf. Through its 6 Se, Hf shares edges with 3 Mn and 3 Hf. That count leaves out K.", "The formation energy is relative to bcc K, antiferromagnetic δ-Mn (lower in r²SCAN+rVV10 than its usual form), hcp Hf and trigonal Se.", "The relaxed crystal is itself among the listed phases, one from Alexandria."], "on_the_method": {"known_error": "On compounds with a large volume per atom in our tests, it missed measured formation enthalpies by 0.06 eV per atom and volumes by 1.7% on average. Its competing phases and elements may have used any of our builds. Put on one zero, their energies agreed within 0.13 meV per atom in nine of ten, but about one magnetic run in fifty ended in another state."}}, "run_times": {"relaxation_and_ground_state": ["The learned potential PET-OMat, first guess at the structure, which DFT may not use (11 atoms): 12 s on 4 vCPUs (AMD EPYC).", "r²SCAN+rVV10 single point, 5 runs (11 atoms, spin-polarised): from 11 s (3×3×3 k-mesh, light settings) to 26 s (30 k-points) on 4 vCPUs, summing to 74 s.", "r²SCAN+rVV10 single point, 8 runs (spin-polarised): from 11 s (22 atoms, 12 k-points, light settings) to 91 s (22 atoms, 90 k-points) on 16 vCPUs (Intel Xeon), summing to 3.4 min.", "r²SCAN+rVV10 relaxation (11 atoms, 30 k-points, spin-polarised, 5 steps): 20 s on 16 vCPUs (Intel Xeon).", "r²SCAN+rVV10 single point (22 atoms, 72 k-points, spin-polarised): 4.8 min on 32 vCPUs (Intel Xeon).", "r²SCAN+rVV10 single point with band energies, 3 runs (22 atoms, spin-polarised): from 22 s (12 k-points, bands at 13 k-points) to 2.0 min (90 k-points, bands at 100 k-points) on 16 vCPUs (Intel Xeon), summing to 4.2 min.", "r²SCAN+rVV10+SOC single point with band energies (22 atoms, 12 k-points, bands at 13 k-points): 65 s on 16 vCPUs (Intel Xeon).", "Together these used 5.0 vCPU-hours."]}}